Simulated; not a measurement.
{"step": "CH3C(C)C(C)CH3* + O* → CH3C(C)C(C)CH2* + OH*", "face": "Ru(0001)", "about": "Part of a network of reactions for the thermal atomic layer deposition of Ru on itself. The slab was cut from the crystal at rev-vdW-DF2's lattice (a = 2.711, c = 4.276 Å), and is 6.4 Å thick, with its lowest 50% of atoms held. In rev-vdW-DF2's tests of this slab with Cl, CO and an adatom, a finer k-mesh than the energies' moved an energy of adsorption by up to 0.01 eV (0.5%), a wider cell (where the site was the same) by 0.01 eV (0.6%), and more held layers by 0.07 eV (3.3%), where the percentages are of those energies' mean size.", "method": "Plane-wave PAW DFT in our DFT code. rev-vdW-DF2 made the structures and vibrations, from starts that learned potentials proposed, and r²SCAN+rVV10, optB88-vdW and RPBE are single points on those structures. optB88-vdW is close kin to rev-vdW-DF2, so their agreement shows little, and RPBE has no dispersion, so it binds large fragments too weakly. A star marks what is adsorbed. Each fragment is alone in its cell on a clean face, where a film that grows is crowded and rough. Energies are electronic, with no zero-point energy unless they say so. The slab is Ru64, with its lowest 32 atoms held, in a cell of 1.02 nm² by 25 Å, with a dipole correction. Its k-mesh is 2×2 shifted for structures and 3×3 shifted for energies, which are extrapolated from a Gaussian smearing of 0.2 eV. Each energy had a search for lower electronic states. rev-vdW-DF2's also tested for a magnet, and the other methods have spin only where it found one. Wavenumbers are with the slab held still, so by the reduced mass the stretch of a bond to one of its atoms is too low, by up to about half where that atom is much the lighter. Reactants and products are each at their lowest found, and apart, from runs that aren't among those timed here. Atoms count as bonded within 1.22 times the sum of their covalent radii plus 0.1 Å, and hollows of different stacking aren't told apart.", "search": "The learned potential PET-MAD began 18 scans and 40 guesses with the bonds half made, and refined the lowest, which it also tried at 24 other places. Another learned potential climbed from 32 copies of the lowest tops. DFT tried 4 of the lowest paths, and a lower one may exist. Moves between sites and conformers are taken to be faster than the step. One calculator jumped between all these structures, which is the likely cause of any warning on its trajectory's energy.", "known_errors": ["Against 15 barriers of small molecules on Ru, Rh, Ir and NiAl, derived from measurements (three are those of functionals that match molecular beams, one of them RPBE), the mean absolute error was 0.41 eV (46% of the mean size) in rev-vdW-DF2, 0.50 (55%) in r²SCAN+rVV10, 0.35 (39%) in optB88-vdW and 0.16 (18%) in RPBE. On average rev-vdW-DF2 put the 7 from the gas 0.56 eV (77%) too low, the 5 splittings on the surface 0.29 eV (31%) too low and the 3 recombinations 0.28 eV (22%) too high. In rev-vdW-DF2, 29 differences between them of over 0.2 eV (0.87 on average) were 58% off, and 86% had the right sign. So rev-vdW-DF2 missed our pass mark (0.2 eV and 25%, with differences under 50% off and 85% right in sign). RPBE met it. Trends between faces are barely tested. No measured case had a halogen, a precursor or a large ligand, or was on Mo or a silicide.", "A random 162 steps were searched again on PET-MAD alone, about three times as hard and from another seed. In rev-vdW-DF2 its top was over 0.1 eV lower (about 14% of a typical barrier) in 24, and that much higher in 11. Only 10 of the lower ones were converged saddles that lead to the products, and those were at most 0.5 eV lower.", "As a test of the program alone, VASP made r²SCAN+rVV10 single points on the same structures for 1099 steps of smaller fragments without spin. Its barriers differed from our DFT code's by a mean 0.004 eV (0.6% of their mean size), and by at most 0.03."], "outcome": "The top is a saddle that was converged on DFT's forces, with a negative curvature along its mode. DFT relaxations from its two sides gave the structures before and after it. Those could stop at 0.05 eV/Å, so either may be a shelf and no true minimum.", "top_above_the_reactants_eV": {"rev-vdW-DF2": 1.51, "r²SCAN+rVV10": 1.64, "optB88-vdW": 1.52, "RPBE": 1.57, "range": "0.13 eV, 8% of their mean size (0.13 eV without RPBE)"}, "reaction_energy_eV": {"rev-vdW-DF2": 0.64, "r²SCAN+rVV10": 0.61, "optB88-vdW": 0.71, "RPBE": 0.81, "range": "0.20 eV, 29% of their mean size (0.10 eV without RPBE)", "signs": "agree"}, "rates": {"about": "By transition-state theory, at kT/h over the highest in free energy of the top and the two sides, with no tunnelling, diffusion or count of equivalent paths. Where two fragments meet, a constant is per site, and is to be multiplied by both coverages. The adsorbate's atoms vibrate harmonically on a rigid slab, with imaginary modes and those under 50 cm⁻¹ raised to that, which understates the entropy of what is loosely bound.", "°C": [200, 300, 400], "forward": {"rev-vdW-DF2_zero_point_change_to_the_top_eV": -0.14, "rev-vdW-DF2_prefactor_over_the_top_at_300_°C_per_s": "4.1e+12", "log10_rate_constant_per_s": {"rev-vdW-DF2": [-2.0, 0.6, 2.4], "r²SCAN+rVV10": [-3.4, -0.6, 1.4], "optB88-vdW": [-2.2, 0.5, 2.3], "RPBE": [-2.6, 0.1, 2.0], "range": [1.4, 1.2, 1.0], "range_without_RPBE": [1.4, 1.2, 1.0]}}, "backward": {"rev-vdW-DF2_zero_point_change_to_the_top_eV": -0.11, "rev-vdW-DF2_prefactor_over_the_top_at_300_°C_per_s": "4.4e+12", "log10_rate_constant_per_s": {"rev-vdW-DF2": [4.6, 6.0, 7.0], "r²SCAN+rVV10": [2.8, 4.5, 5.7], "optB88-vdW": [5.1, 6.4, 7.4], "RPBE": [5.8, 7.0, 7.8], "range": [3.0, 2.5, 2.1], "range_without_RPBE": [2.3, 1.9, 1.7]}}}, "in_rev-vdW-DF2": {"apart": {"CH3C(C)C(C)CH3*": "C to 3 Ru (×2); C to 1 Ru (×2)", "O*": "O to 3 Ru", "CH3C(C)C(C)CH2*": "C to 3 Ru (×2); C to 1 Ru (×3)", "OH*": "O to 3 Ru"}, "along_the_path": {"before": {"eV_against_the_top_on_the_structures_mesh": -0.89, "parting_C3–H5_Å": 1.1, "forming_H5–O13_Å": 2.5, "bonded": "C to 3 Ru (×2); C to 1 Ru (×2); O to 3 Ru"}, "top": {"eV_against_the_top_on_the_structures_mesh": 0.0, "parting_C3–H5_Å": 1.45, "forming_H5–O13_Å": 1.19, "bonded": "C to 3 Ru (×2); C to 1 Ru; O to 3 Ru"}, "after": {"eV_against_the_top_on_the_structures_mesh": -0.21, "parting_C3–H5_Å": 2.25, "forming_H5–O13_Å": 0.99, "bonded": "C to 3 Ru (×2); C to 1 Ru; O to 3 Ru"}}, "at_the_top": {"bonds_to_the_slab_Å": {"C1–Ru(s)": [2.01, 2.06, 2.07], "C7–Ru(s)": [2.47], "C8–Ru(s)": [1.99, 2.02, 2.1], "O13–Ru(s)": [2.1, 2.11, 2.13]}, "own_bonds_Å": {"C1–C2": 1.46, "C2–C3": 1.41, "C2–C7": 1.48, "C7–C8": 1.42, "C7–C9": 1.5, "H5–O13": 1.19}, "bader_charge_e": -1.56, "bader_charges_e": {"C1": -0.51, "C2": 0.01, "C3": -0.16, "C7": -0.05, "C8": -0.49, "C9": 0.03, "O13": -0.97}, "work_function_eV": {"clean": 5.3, "with_it": 4.67}, "d_band_centre_of_the_bonded_atoms_when_clean_eV": -1.46, "largest_move_of_a_slab_atom_Å": 0.13, "wavenumbers_cm-1": "1272i 93 133 203 212 263 276 309 318 344 378 416 461 554 584 585 605 634 642 792 913 970 973 998 1108 1174 1215 1226 1335 1348 1354 1419 1436 1465 2922 2980 3022 3026 3117", "structure_Å": "C1 0.00 0.00 1.33; C2 0.64 0.66 2.47; C3 -0.05 1.42 3.42; H4 0.49 1.80 4.29; H5 -0.13 2.55 2.52; H6 -1.11 1.20 3.57; C7 2.11 0.68 2.34; C8 2.60 -0.16 1.31; C9 2.98 1.28 3.42; H10 4.04 1.19 3.14; H11 2.82 0.75 4.38; H12 2.74 2.34 3.59; O13 -0.15 3.13 1.49; Ru(s) -1.47 -0.83 0.13; Ru(s) 1.23 -0.91 0.03; Ru(s) -0.12 1.61 0.03; Ru(s) 2.60 1.54 0.08; Ru(s) 4.00 -0.87 0.10; Ru(s) -1.47 3.84 0.03; Ru(s) 1.22 3.86 0.03"}}, "run_times": ["a search for a fragment's poses with the learned potential PET-MAD (76 atoms): 213 s on 16 vCPUs (AMD EPYC).", "a search for a step's saddles with the learned potential PET-MAD (77 atoms): 856 s on 16 vCPUs (AMD EPYC).", "rev-vdW-DF2 search for a saddle and its ends in our DFT code, with the learned potential PET-MAD choosing the steps, 2 runs (77 atoms): 422 to 683 s each on 16 vCPUs (AMD EPYC).", "rev-vdW-DF2 relaxation of a slab in our DFT code (64 atoms): 29 s on 16 vCPUs (AMD EPYC).", "rev-vdW-DF2 single point on a slab in our DFT code, with a search for lower electronic states, 3 runs (64 to 77 atoms): 18 to 346 s each on 16 vCPUs (AMD EPYC).", "r²SCAN+rVV10 single point on a slab in our DFT code, with a search for lower electronic states, 2 runs (64 to 77 atoms): 115 to 160 s each on 16 vCPUs (AMD EPYC).", "optB88-vdW single point on a slab in our DFT code, with a search for lower electronic states, 2 runs (64 to 77 atoms): 35 to 47 s each on 16 vCPUs (AMD EPYC).", "RPBE single point on a slab in our DFT code, with a search for lower electronic states, 2 runs (64 to 77 atoms): 31 to 40 s each on 16 vCPUs (AMD EPYC).", "searches for saddles and their ends with a learned potential, and not DFT (77 atoms): 11 s on one shared H100.", "rev-vdW-DF2 force constants of an adsorbate by finite differences in our DFT code, 3 runs (77 atoms): 321 to 386 s each on 16 vCPUs (AMD EPYC)."]}